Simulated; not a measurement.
{"formula": "BaZr5N7", "space_group": "Cmcm", "property": "relaxed structure and formation energy", "method": {"name": "r²SCAN", "program": "dft", "known_error": "On compounds other than oxides and halides in our tests, it missed measured formation enthalpies by 0.06 eV per atom and volumes by 1.6% on average. Its competing phases and elements may have used any of our builds. Put on one zero, their energies agreed within 0.13 meV per atom in nine of ten, but about one magnetic run in fifty ended in another state."}, "notes": ["A learned potential took the relaxation's first steps, and DFT finished it. No distortion of lower symmetry was looked for, except any that an order of spins or orbitals brings, so the crystal may be unstable against one.", "The hull is built from a list of measured and predicted phases of these elements, in the same method. Most of those were relaxed by a learned potential and then loosely by DFT, which in a few left the potential's cell as it was.", "In our tests the cohesive energies of 22 transition metals missed by 0.4 eV per atom on average, and a compound carries its elements' errors in proportion.", "The states at the Fermi level are averaged over about 0.1 eV.", "A label such as Zr1 counts that element's sites, in the structure's order.", "The formation energy is relative to bcc Ba, ω-Zr (lower in r²SCAN than its usual form) and N₂ molecules.", "Our list of phases has no other structure of this formula, so none was compared."], "values": {"formation_energy_eV_per_atom": -1.743, "energy_above_hull_meV_per_atom": 6, "cohesive_energy_eV_per_atom": 6.67, "band_gap_eV": 0.0, "states_at_fermi_level_per_eV_per_atom": 0.15, "unenhanced_sommerfeld_coefficient_mJ_per_K2_per_mol_of_atoms": 0.35, "density_g_per_cm3": 6.47, "volume_Å3_per_atom": 13.65, "magnetic_order": "none", "dimensions_of_bonding": 3, "is_polar": false, "nearest_neighbours_Å": {"Zr–N": 2.03, "Ba–N": 2.66}, "neighbours": {"Ba": "9 N (6 at 2.66 to 2.79 and 3 at 3.28 to 3.33 Å) and 2 Ba at 3.25 Å", "Zr1": "6 N at 2.28 Å and 12 Zr at 3.22 to 3.48 Å [ZrN₆ octahedron]", "Zr2": "6 N (1 at 2.03 and 5 at 2.30 to 2.39 Å) and 10 Zr at 3.22 to 3.41 Å [ZrN₆ octahedron, uneven bonds, angles 84 to 100°]", "Zr3": "6 N (5 at 2.04 to 2.35 and 1 at 2.70 Å), 7 Zr at 3.25 to 3.48 Å and 1 Ba at 3.37 Å [ZrN₆ octahedron, uneven bonds, angles 77 to 105°]", "N1": "2 Zr at 2.04 Å (147° apart) and 2 Ba at 2.66 Å", "N2": "5 Zr (1 at 2.28, 2 at 2.31 and 2 at 2.35 Å) and 1 Ba at 3.28 Å", "N3": "3 Zr (1 at 2.03 and 2 at 2.16 Å) and 2 Ba at 2.79 Å", "N4": "6 Zr (5 at 2.28 to 2.39 and 1 at 2.70 Å)"}, "lowest_mixture_of_other_formulas": [{"formula": "Zr4N5", "space_group": "C2/m", "share_of_atoms": 0.692, "formation_energy_eV_per_atom": -1.844, "structure_is_from": "OQMD"}, {"formula": "BaZrN2", "space_group": "P4/nmm", "share_of_atoms": 0.308, "formation_energy_eV_per_atom": -1.534, "structure_is_from": "the Materials Project"}], "energy_above_that_mixture_meV_per_atom": 6}, "structure": {"cell": {"a": 3.252, "b": 10.88, "c": 20.058}, "sites": [["Ba", "4c", 0, 0.2189, 0.25], ["Zr", "4a", 0, 0, 0], ["Zr", "8f", 0, 0.262, 0.5743], ["Zr", "8f", 0, 0.4716, 0.1526], ["N", "4c", 0, 0.525, 0.25], ["N", "8f", 0, 0.0953, 0.101], ["N", "8f", 0, 0.1591, 0.6587], ["N", "8f", 0, 0.3645, 0.0313]], "relaxed_in": "r²SCAN", "before_relaxation": {"source": "a calculated one from the Alexandria database", "space_group": "Cmcm", "cell": {"a": 3.277, "b": 10.963, "c": 20.203}, "sites": [["Ba", "4c", 0, 0.219, 0.25], ["Zr", "4a", 0, 0, 0], ["Zr", "8f", 0, 0.262, 0.5743], ["Zr", "8f", 0, 0.4724, 0.1521], ["N", "4c", 0, 0.5247, 0.25], ["N", "8f", 0, 0.0958, 0.1011], ["N", "8f", 0, 0.1589, 0.659], ["N", "8f", 0, 0.3651, 0.0314]]}}, "notes_on_the_results": {"notes": ["Through its 9 N, Ba shares faces with 2 Ba and 2 Zr, edges with 8 Zr, and corners with 4 Ba and 6 Zr. Through its 6 N, Zr1 shares edges with 12 Zr, and corners with 2 Ba and 4 Zr (Zr–N–Zr 174°). Through its 6 N, Zr2 shares edges with 2 Ba and 10 Zr, and corners with 5 Zr (Zr–N–Zr 167 to 178°). Through its 6 N, Zr3 shares a face with 1 Ba, edges with 2 Ba and 7 Zr, and corners with 2 Ba and 4 Zr (Zr–N–Zr 147 to 178°).", "No lower state came from starting with parallel spins."]}, "run_times": {"relaxation_and_ground_state": ["The learned potential PET-MAD, first guess at the structure, which DFT may not use (26 atoms): 14 s on 4 vCPUs (AMD EPYC).", "r²SCAN single point, 2 runs (26 atoms): 14 s (96 k-points, light settings) and 28 s (40 k-points, spin-polarised) on 4 vCPUs (AMD EPYC).", "r²SCAN single point, 3 runs (26 atoms): from 9 s (96 k-points, spin-polarised, light settings) to 22 s (300 k-points) on 16 vCPUs (AMD EPYC), summing to 48 s.", "r²SCAN relaxation (26 atoms, 160 k-points, 7 steps): 38 s on 16 vCPUs (Intel Xeon).", "r²SCAN single point with band energies (26 atoms, 160 k-points, bands at 146 k-points): 27 s on 16 vCPUs (AMD EPYC).", "Together these used 34 vCPU-minutes."]}}